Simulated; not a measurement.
{"formula": "BaB5O7F3", "space_group": "Cmc2_1", "property": "Pockels effect", "method": {"name": "r²SCAN perturbation theory for χ⁽²⁾, the Raman tensors, the Born charges and the vibrations at Γ, in a clamped cell at 0 K and at low optical frequency", "program": "The DFT code, with our own scripts for combining those by Veithen, Gonze and Ghosez's formula", "known_error": "In our tests on ten bulk crystals with gaps over 1.5 eV in r²SCAN, a main entry was typically 16% from the measured one and 0.6 to 1.3 times it, but three or four times off against films of AlN and GaN, and other entries were rougher."}, "notes": ["r is in Voigt's notation, with x, y and z along a, b and c. Symmetry gives the entries that aren't listed, and all change sign in the inverted crystal.", "Each largest value is over all polarisations of the light and directions of the field. The field's sense, which isn't given, is the one that makes r positive, and its parts' signs follow that.", "A field E changes the refractive index n by −n³rE/2.", "The remaining notes are on the crystal's structure and ground state.", "The gap in r²SCAN is typically 20 to 30% too narrow, by our tests."], "structure": {"cell": {"a": 10.194, "b": 9.026, "c": 8.27}, "sites": [["Ba", "4a", 0, 0.2527, 0], ["B", "4a", 0, 0.327, 0.3905], ["B", "8b", 0.1356, 0.1524, 0.5814], ["B", "8b", 0.2294, 0.2633, 0.3262], ["O", "4a", 0, 0.1995, 0.5112], ["O", "8b", 0.1129, 0.3245, 0.2845], ["O", "8b", 0.1579, 0.2224, 0.7368], ["O", "8b", 0.2388, 0.1867, 0.4683], ["F", "4a", 0, 0.4579, 0.4841], ["F", "8b", 0.1301, -0.0032, 0.6017]], "relaxed_in": "r²SCAN", "starting_structure": "a guess, made by putting other elements into another crystal's structure, and relaxing or resizing it with learned potentials"}, "values": {"largest_r_pm_per_V": 1.47, "largest_n3r_pm_per_V": 5.57, "largest_n3r_over_the_permittivity_along_the_field_pm_per_V": 1.08, "of_the_largest_r": {"light_polarised": "at θ = 48° from z and φ = 0° from x", "field": "at θ = 80° from z and φ = 0° from x", "electrons_part_pm_per_V": 0.79, "ions_part_pm_per_V": 0.69, "clamped_permittivity_along_the_field": 5.19, "vibrations_that_give_most": [{"frequency_cm-1": 77, "part_pm_per_V": 0.26, "kinetic_energy": "47% on F, 36% on O and 11% on B"}, {"frequency_cm-1": 659, "part_pm_per_V": 0.12, "kinetic_energy": "47% on B and 45% on O"}]}, "r_pm_per_V": {"r51": 1.46, "r13": 1.1, "r33": -0.81, "r42": -0.42, "r23": -0.17}, "electrons_parts_pm_per_V": {"r51": 0.78, "r13": 0.76, "r33": -0.66, "r42": -0.33, "r23": -0.37}, "ions_parts_pm_per_V": {"r51": 0.68, "r13": 0.34, "r33": -0.14, "r42": -0.09, "r23": 0.2}, "refractive_indices_for_light_polarised": {"along a": 1.567, "along b": 1.457, "along c": 1.546}}, "ground_state": {"method": "r²SCAN", "program": "dft", "energy_above_hull_meV_per_atom": 2, "magnetic_order": "none"}, "notes_on_the_results": {"notes": ["The electrons' response keeps r²SCAN's own gap, which is about 7.3 eV on its k-mesh, though a mesh can miss the band edges. The cell is clamped, as above its acoustic resonances, so the part that a piezoelectric strain adds is left out.", "The product n³r is largest for about the same light and field as r.", "The ratio of n³r to the clamped permittivity along the field is largest for about the same light and field as r."]}, "run_times": {"this_property": ["r²SCAN DFPT Raman tensors and χ⁽²⁾ with their ground state (32 atoms, 18 k-points, 3×3×3 k-mesh for the density and further k-points of its own for the field's response): 47 s on 16 vCPUs (AMD EPYC).", "r²SCAN DFPT Γ-point phonons, permittivity and Born charges with their ground state (32 atoms, 32 k-points, further k-points of its own for the field's response): 84 s on 16 vCPUs (AMD EPYC).", "Together these used 35 vCPU-minutes."]}}